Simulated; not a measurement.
{"fragment": "CH2NCH", "formula": "C2H3N", "face": "tetragonal MoSi₂(112)", "about": "Part of a network of reactions for the thermal atomic layer deposition of MoSi2 on itself. The slab was cut from the crystal at rev-vdW-DF2's lattice (a = 3.215, c = 7.867 Å), and is 8.3 Å thick, with its lowest 57% of atoms held and Si outermost. In rev-vdW-DF2 it had the lowest surface energy of 19 endings of 9 low-index faces that aren't polar, each in its smallest cell, at chemical potentials midway between those of the film's equilibria with its two neighbouring solids. In rev-vdW-DF2's tests of this slab with Cl, CO and an adatom, a finer k-mesh than the energies' moved an energy of adsorption by up to 0.02 eV (1.8%), a wider cell (where the site was the same) by 0.03 eV (2.3%), and more held layers by 0.09 eV (7.4%), where the percentages are of those energies' mean size. Its outer atoms shift off their symmetric places, in patterns that lie within 0.02 eV a cell of one another. The film is taken to be this form of the crystal, though it may grow in another, or be amorphous.", "method": "Plane-wave PAW DFT. rev-vdW-DF2 made the structures and vibrations, from starts that learned potentials proposed, and r²SCAN+rVV10, optB88-vdW and RPBE are single points on those structures. optB88-vdW is close kin to rev-vdW-DF2, so their agreement shows little, and RPBE has no dispersion, so it binds large fragments too weakly. A star marks what is adsorbed. Each fragment is alone in its cell on a clean face, where a film that grows is crowded and rough. Energies are electronic, with no zero-point energy unless they say so. The slab is Mo24Si60, with its lowest 48 atoms held, in a cell of 1.24 nm² by 25 Å, with a dipole correction. Its k-mesh is 2×2 shifted for structures and 3×3 for energies, which are extrapolated from a Gaussian smearing of 0.2 eV. Each energy had a search for lower electronic states. rev-vdW-DF2's also tested for a magnet, and the other methods have spin only where it found one. Free molecules and solids were relaxed in rev-vdW-DF2 too, in cells and meshes of their own, and each method has one cutoff for them and the slab. Atoms count as bonded within 1.22 times the sum of their covalent radii plus 0.1 Å, and hollows of different stacking aren't told apart. Wavenumbers are with the slab held still, so by the reduced mass the stretch of a bond to one of its atoms is too low, by up to about half where that atom is much the lighter.", "search": "The learned potential PET-MAD relaxed 112 starts, which were made by docking it at random sites. It then tried 64 changes to the lowest. Another learned potential relaxed 144 more starts. DFT relaxed 4 of the proposed structures.", "known_errors": ["Against 9 binding energies of H, O and small molecules on Ru, Rh and Ir, derived from measurements, the mean absolute error was 0.33 eV (29% of the mean size) in rev-vdW-DF2, 0.49 (43%) in r²SCAN+rVV10, 0.33 (29%) in optB88-vdW and 0.29 (25%) in RPBE. In rev-vdW-DF2, all of them were too strong. RPBE's error is mostly that of NH₃ and two alkanes, which it binds too weakly or not at all. In rev-vdW-DF2, 7 differences between them of over 0.2 eV (0.61 on average) were 25% off, and 100% had the right sign. So rev-vdW-DF2 missed our pass mark (0.2 eV and 25%, with differences under 50% off and 85% right in sign). Trends between faces are barely tested. No measured case had a halogen, a precursor or a large ligand, or was on Mo or a compound.", "A random 75 early fragments were searched again, about three times as hard and from another seed. In rev-vdW-DF2 that found a state over 0.1 eV lower (3% of a mean formation energy) in 6 of them, by at most 0.8 eV. The larger ones among them had had about 50 to 65 starts on PET-MAD, where later ones have 112."], "first_starts_that_became_something_else_on_PET-MAD": {"cyclo[CH2CHN]*": 2}, "formation_energy_eV": {"reaction": "2 CH4(g) + NH3(g) → CH2NCH* + 4 H2(g)", "rev-vdW-DF2": 2.38, "r²SCAN+rVV10": 2.68, "optB88-vdW": 2.32, "RPBE": 3.36, "range": "1.04 eV, 39% of their mean size (0.36 eV without RPBE)", "signs": "agree"}, "in_rev-vdW-DF2": {"bonded": "C to 1 Si (×2); N to 1 Si", "bonds_to_the_slab_Å": {"C1–Si(s)": [1.91], "N3–Si(s)": [1.87], "C4–Si(s)": [1.98]}, "own_bonds_Å": {"C1–H2": 1.1, "C1–N3": 1.32, "N3–C4": 1.47, "C4–H5": 1.1, "C4–H6": 1.1}, "bader_charge_e": -1.62, "bader_charges_e": {"C1": -0.08, "H2": 0.06, "N3": -1.4, "C4": -0.27, "H5": 0.03, "H6": 0.04}, "work_function_eV": {"clean": 4.58, "with_it": 4.06}, "largest_move_of_a_slab_atom_Å": 0.46, "poses_and_their_eV_above_it_on_the_structures_mesh": [["C to 1 Si (×2); N to 1 Si", 0.0], ["C to 1 Mo and 1 Si; N to 1 Mo and 1 Si; C to 1 Si", 0.08], ["C to 2 Si; N to 1 Si; C to 1 Si", 0.42], ["C to 2 Si; N to 1 Si; C to 1 Si", 0.63]], "structure_Å": "C1 0.00 0.00 1.42; H2 0.46 0.52 2.26; N3 0.42 -1.22 1.12; C4 1.57 -1.93 1.71; H5 2.22 -1.23 2.26; H6 1.21 -2.73 2.37; Si(s) -1.07 0.79 0.06; Si(s) -0.34 -2.03 -0.38; Si(s) 2.46 -2.67 0.10"}, "run_times": ["a search for a fragment's poses with the learned potential PET-MAD (90 atoms): 579 s on 16 vCPUs (AMD EPYC).", "relaxations with a learned potential, and not DFT (90 atoms): 26 s on one shared H100.", "rev-vdW-DF2 relaxation of a slab, 5 runs (84 to 90 atoms): 23 to 143 s each on 16 vCPUs (AMD EPYC).", "rev-vdW-DF2 single point on a slab, with a search for lower electronic states, 4 runs (84 to 90 atoms): 16 to 368 s each on 16 vCPUs (AMD EPYC).", "r²SCAN+rVV10 single point on a slab, with a search for lower electronic states, 2 runs (84 to 90 atoms): 92 to 176 s each on 16 vCPUs (AMD EPYC).", "optB88-vdW single point on a slab, with a search for lower electronic states, 2 runs (84 to 90 atoms): 29 to 72 s each on 16 vCPUs (AMD EPYC).", "RPBE single point on a slab, with a search for lower electronic states, 2 runs (84 to 90 atoms): 41 to 44 s each on 16 vCPUs (AMD EPYC).", "rev-vdW-DF2 force constants of an adsorbate by finite differences in the DFT code (90 atoms): 676 s on 16 vCPUs (AMD EPYC)."]}